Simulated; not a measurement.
{"formula": "SrCaCu2Sb2", "space_group": "P-3m1", "property": "electric field gradients and quadrupole couplings", "method": {"name": "r²SCAN", "program": "dft", "known_error": "In our tests on 74 crystals, 83 quadrupole couplings of various elements lay typically 10% from the measured ones, and within 25% four times in five, though small ones can be far off."}, "notes": ["The gradients are for atoms at rest. Vzz is the tensor's principal value of largest size. A coupling is the size of eQVzz/h, for the isotope's tabulated quadrupole moment Q (Stone, IAEA, INDC(NDS)-0833, 2021).", "Spin–orbit coupling is left out, which can move the gradients at and beside Sb. In our tests it moved some heavy elements' by next to nothing, and Bi's in Bi₂Se₃ by over half."], "caution": "Some of these results are doubtful; see the notes after them.", "values": {"sites": {"Sr": {"Vzz_1e21_V_per_m2": -0.94, "asymmetry": 0.0, "isotope": "87Sr", "quadrupole_coupling_size_MHz": 6.92, "highest_NQR_line_MHz": 1.15}, "Ca": {"Vzz_1e21_V_per_m2": -0.17, "asymmetry": 0.0, "isotope": "43Ca", "quadrupole_coupling_size_MHz": 0.166, "highest_NQR_line_MHz": 0.035}, "Cu": {"Vzz_1e21_V_per_m2": 7.69, "asymmetry": 0.0, "Vzz_axis": "along c", "isotope": "63Cu", "quadrupole_coupling_size_MHz": 40.9, "highest_NQR_line_MHz": 20.4}, "Sb": {"Vzz_1e21_V_per_m2": -5.55, "asymmetry": 0.0, "isotope": "121Sb", "quadrupole_coupling_size_MHz": 72.9, "highest_NQR_line_MHz": 21.9}}}, "structure": {"cell": {"a": 4.473, "c": 8.546}, "sites": [["Sr", "1a", 0, 0, 0], ["Ca", "1b", 0, 0, 0.5], ["Cu", "2d", "1/3", "2/3", 0.2691], ["Sb", "2d", "1/3", "2/3", 0.7389]], "relaxed_in": "r²SCAN", "starting_structure": "a calculated one from the Open Quantum Materials Database"}, "ground_state": {"method": "r²SCAN", "program": "dft", "energy_above_hull_meV_per_atom": 0, "magnetic_order": "none"}, "notes_on_the_results": {"notes": ["By Löwdin's projections, Cu's d orbitals hold 9.80 electrons, and dxy + dx²−y² − (dxz + dyz)/2 − dz² is −0.04, with z along the axis of Vzz. These counts move charge from anions to cations, so they compare only between sites with like neighbours, and to about 0.03 electron. A positive imbalance makes Vzz more positive, but uneven p orbitals, which aren't counted, often outweigh it.", "At Sr, Ca and Sb, a coarser mesh of k-points may change the gradient by up to a quarter, or by 0.04 × 10²¹ V/m² where it is small.", "The remaining notes are on the crystal's structure and ground state.", "The ground state's bands, in r²SCAN, touch or overlap only slightly, and that functional can close a real gap.", "Spin–orbit coupling takes the ground state's density of states at the Fermi level from 0.02 to 0.09 per eV per atom."]}, "run_times": {"this_property": ["r²SCAN single point with electric field gradients (6 atoms, 3,087 k-points): 17 s on 16 vCPUs (AMD EPYC).", "r²SCAN single point with electric field gradients (6 atoms, 1,568 k-points): 27 s on 4 vCPUs (AMD EPYC).", "r²SCAN single point (6 atoms, 726 k-points): 22 s on 4 vCPUs (AMD EPYC).", "Together these used 7.8 vCPU-minutes."]}}